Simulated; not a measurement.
{"formula": "Sr2GaTaO6", "space_group": "I4/m", "property": "phonon spectrum", "method": {"name": "harmonic phonons by finite displacements in r²SCAN", "program": "The DFT code for the forces and phonopy 4.13 for the interpolation, with our own scripts for the force constants and sums", "known_error": "In our tests of r²SCAN on insulators without moments, the highest optical frequency at Γ, without any longitudinal shift, was typically 1.3% from the measured one (91 crystals) and the entropy at 298 K 1.2% (62), with nine in ten within about 6 and 4%, but one soft polar mode was 30% too low."}, "notes": ["The force constants are from frozen waves at 10 distinct wavevectors, on a superlattice that is at least 15 Å across.", "The LO–TO splitting is from Born charges and ε∞ found by perturbation theory with r²SCAN.", "The sums over the modes are given whether or not the crystal survives to each temperature, and leave out anharmonicity and thermal expansion.", "An instability between the calculated wavevectors could be missed, as could a weak one to a uniform strain.", "The Debye temperature is that of a Debye spectrum with the same mean frequency, and can lie far from the usual one, which rests on the sound waves.", "The dispersion's lines are in the reciprocal axes of the conventional cell, and run from Γ up to the wave that doubles the primitive cell. At ζ = 0 the longitudinal modes have their shift for that direction.", "Wavevectors q are in the reciprocal axes of the conventional cell.", "The values leave out spin–orbit coupling.", "The remaining notes are on the crystal's structure and ground state.", "In a wide-gap oxide of Ti, V, Nb, Ta, Mo or W, the gap in r²SCAN is typically 0 to 15% below the measured edge of absorption, by our tests.", "With spin–orbit coupling a gap in r²SCAN is usually too narrow, so it needn't be nearer the real one than the gap without."], "caution": "Some of these results are doubtful; see the notes after them.", "structure": {"cell": {"a": 5.561, "c": 7.927}, "sites": [["Sr", "4d", 0, 0.5, 0.25], ["Ga", "2a", 0, 0, 0], ["Ta", "2b", 0, 0, 0.5], ["O", "4e", 0, 0, 0.2503], ["O", "8h", 0.2222, 0.2777, 0]], "relaxed_in": "r²SCAN", "starting_structure": "a measured one from the Crystallography Open Database"}, "values": {"has_imaginary_modes": null, "highest_frequency_cm-1": 854, "optical_frequencies_at_gamma_cm-1": [18, 18, 135, 135, 138, 138, 138, 143, 149, 241, 241, 249, 267, 267, 277, 281, 287, 287, 437, 437, 438, 570, 571, 617, 617, 618, 854], "frequencies_at_zone_boundary_cm-1": {"q = (1/2, 1/2, 0)": [47, 93, 97, 105, 110, 131, 136, 140, 144, 173, 222, 242, 247, 260, 267, 300, 301, 301, 347, 348, 378, 382, 450, 467, 578, 605, 606, 606, 767, 823], "q = (1/2, 0, 1/2)": [79, 93, 104, 107, 119, 122, 150, 158, 178, 185, 193, 209, 211, 250, 257, 267, 270, 273, 361, 365, 390, 393, 449, 470, 511, 514, 648, 651, 790, 832], "q = (0, 0, 1)": [90, 90, 107, 107, 108, 111, 136, 136, 143, 195, 227, 227, 227, 271, 271, 295, 295, 303, 350, 350, 373, 373, 454, 467, 578, 606, 606, 606, 769, 822]}, "dispersion_cm-1": {"(ζ, 0, 0)": {"ζ = 0": [0, 0, 0, 18, 18, 135, 138, 138, 138, 143, 149, 154, 241, 249, 265, 267, 277, 280, 281, 287, 437, 437, 438, 455, 570, 571, 617, 618, 754, 854], "ζ = 1/2": [83, 86, 109, 109, 121, 131, 141, 158, 171, 172, 177, 201, 235, 242, 266, 272, 304, 315, 317, 331, 394, 407, 454, 458, 512, 584, 608, 650, 781, 832], "ζ = 1": [90, 90, 107, 107, 108, 111, 136, 136, 143, 195, 227, 227, 227, 271, 271, 295, 295, 303, 350, 350, 373, 373, 454, 467, 578, 606, 606, 606, 769, 822]}, "(ζ, ζ, 0)": {"ζ = 0": [0, 0, 0, 18, 18, 135, 138, 138, 138, 143, 149, 154, 241, 249, 265, 267, 277, 280, 281, 287, 437, 437, 438, 455, 570, 571, 617, 618, 754, 854], "ζ = 1/4": [32, 70, 77, 119, 121, 125, 128, 140, 149, 168, 168, 202, 232, 256, 258, 283, 287, 287, 308, 308, 417, 418, 449, 453, 574, 584, 612, 612, 762, 842], "ζ = 1/2": [47, 93, 97, 105, 110, 131, 136, 140, 144, 173, 222, 242, 247, 260, 267, 300, 301, 301, 347, 348, 378, 382, 450, 467, 578, 605, 606, 606, 767, 823]}, "(0, 0, ζ)": {"ζ = 0": [0, 0, 0, 18, 18, 135, 135, 138, 138, 138, 143, 161, 241, 241, 267, 267, 277, 278, 287, 287, 437, 437, 438, 463, 570, 571, 617, 617, 753, 854], "ζ = 1/2": [68, 68, 111, 119, 119, 126, 137, 137, 139, 161, 161, 189, 232, 255, 255, 283, 283, 291, 307, 307, 417, 417, 453, 454, 574, 585, 612, 612, 763, 842], "ζ = 1": [90, 90, 107, 107, 108, 111, 136, 136, 143, 195, 227, 227, 227, 271, 271, 295, 295, 303, 350, 350, 373, 373, 454, 467, 578, 606, 606, 606, 769, 822]}}, "density_of_states": {"bin_width_cm-1": 50, "percent_of_modes": [0, 7, 18, 11, 8, 13, 7, 6, 3, 6, 3, 3, 7, 0, 0, 3, 3, 0]}, "mean_frequency_cm-1": 320, "mean_frequency_by_element_cm-1": {"Sr": 130, "Ga": 239, "Ta": 191, "O": 418}, "debye_temperature_of_the_mean_frequency_K": 614, "widest_gap_cm-1": 102, "branch_groups": [{"branches": 24, "range_cm-1": [0, 470], "kinetic_energy_percent": {"O": 50, "Sr": 25, "Ga": 12, "Ta": 12}}, {"branches": 4, "range_cm-1": [510, 651], "kinetic_energy_percent": {"O": 98}}, {"branches": 1, "range_cm-1": [753, 790], "kinetic_energy_percent": {"O": 96}}, {"branches": 1, "range_cm-1": [817, 854], "kinetic_energy_percent": {"O": 99}}], "zero_point_energy_meV_per_atom": 59.5, "vibrational_free_energy_meV_per_atom": {"50 K": 59, "100 K": 57, "200 K": 46, "298 K": 27, "600 K": -69, "1000 K": -253}, "vibrational_entropy_J_per_K_mol_atoms": {"50 K": 1.5, "100 K": 6.0, "200 K": 15.1, "298 K": 22.4, "600 K": 37.7, "1000 K": 49.9}, "isochoric_heat_capacity_J_per_K_mol_atoms": {"50 K": 3.7, "100 K": 9.6, "200 K": 16.6, "298 K": 19.9, "600 K": 23.4, "1000 K": 24.3}, "isochoric_specific_heat_at_298_K_J_per_g_K": 0.382, "mean_on_site_force_constant_N_per_m": {"Sr": 104, "Ga": 263, "Ta": 540, "O": 203}, "rms_displacement_along_one_axis_at_298_K_Å": null, "rms_displacement_along_one_axis_at_0_K_Å": null, "rms_displacement_by_axis_at_298_K_Å": null}, "ground_state": {"method": "r²SCAN", "program": "dft", "energy_above_hull_meV_per_atom": 0, "magnetic_order": "none"}, "notes_on_the_results": {"notes": ["The mode of 18 cm⁻¹ at Γ is within the calculation's noise of zero, and so might be imaginary.", "The optical frequencies at Γ are without the shift of the longitudinal modes, which takes none above the highest.", "The zone's boundary is listed only where a wave doubles the cell. The softest mode there has 79% of its kinetic energy on O and 21% on Sr. O moves furthest.", "A mode at Γ or on the zone's boundary is too soft, beside the calculation's noise, to be sure of its frequency or that it's real, so the displacements are unsettled and may be far off, and the sums at 50 to 200 K are less sure than the rest."]}, "run_times": {"this_property": ["r²SCAN single point, 45 runs: from 6 s (10 atoms, 4×4×4 k-mesh) to 22 s (20 atoms, 32 k-points) on 4 vCPUs (AMD EPYC), summing to 12 min.", "r²SCAN single point, 51 runs (40 atoms, 16 k-points): 8 to 21 s each on 16 vCPUs (AMD EPYC), summing to 12 min.", "r²SCAN DFPT permittivity and Born charges with their ground state (10 atoms, 4×4×4 k-mesh, further k-points of its own for the field's response): 18 s on 16 vCPUs (Intel Xeon).", "phonopy, phonon spectrum and thermal properties from given force constants (10 atoms): 7 s on 4 vCPUs (AMD EPYC).", "phonopy, phonon density of states from given force constants (10 atoms): 4 s on 4 vCPUs (AMD EPYC).", "phonopy, phonon dispersion from given force constants (10 atoms): 2 s on 4 vCPUs (AMD EPYC).", "Together these used 4.0 vCPU-hours."]}}